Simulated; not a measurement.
{"formula": "In2O3", "space_group": "Ia-3", "property": "point defect", "of": {"defect": "F on O's site"}, "method": {"name": "HSE06 supercell at one k-point, with the atoms relaxed from where r²SCAN left them after a search in PBEsol, and corrected for its size, with r²SCAN's changes of energy in a larger supercell of 160 atoms", "program": "VASP 6.6.1, with our DFT code for the band gap and the permittivities, and pydefect 0.10.1 for the correction", "known_error": "Twenty donors' levels were 0.13 eV from measured ones on average, but the eight deeper than 0.1 eV were 0.3 off and the worst 1.2; those tests had no larger supercell and no relaxation in the hybrid."}, "notes": ["Charges from +1 to −1 were calculated, in a supercell of 80 atoms whose images lie 10.2 Å apart. There, at one mean-value k-point, away from Γ, VASP relaxed twelve defect structures with PBEsol, and then, with r²SCAN, the best at each charge that the defect held. A relaxation stops, often at its first step in the second functional, once it is predicted to gain under 4 meV more in the first or 8 meV in the second, and that gain is counted. One that runs out of steps may have up to 50 meV left. The size correction (after Kumagai and Oba) uses a static permittivity of 10.5.", "A DX centre isn't ruled out, since the search has missed that deep state of charge −1 in other such donors. Only the nearest neighbours are listed, so longer bonds may be left out.", "The remaining notes are on the crystal's structure and ground state.", "The gap of an oxide of Zn, Cd, In or tetravalent Sn in r²SCAN is often half the real one."], "caution": "Some of these results are doubtful; see the notes after them.", "structure": {"cell": {"a": 10.158}, "sites": [["In", "8a", 0, 0, 0], ["In", "24d", 0.2839, 0, 0.25], ["O", "48e", 0.0954, 0.1402, 0.6321]], "relaxed_in": "r²SCAN", "starting_structure": "a measured one from the Crystallography Open Database"}, "values": {"host_band_gap_eV": 2.6, "stable_charges": [1, 0], "transition_levels": [{"charges": "+1/0", "above_valence_band_eV": 2.57, "below_conduction_band_eV": 0.03, "kind": "shallow donor"}]}, "ground_state": {"method": "r²SCAN", "program": "our DFT code", "energy_above_hull_meV_per_atom": 0, "magnetic_order": "none"}, "notes_on_the_results": {"notes": ["VASP then relaxed the perfect cell and two of the defect's structures in HSE06, on the same lattice. The perfect cell's atoms hardly moved. The valence-band top is the perfect cell's highest level, moved by r²SCAN's step from its k-point to the true top, and the gap of 2.6 eV is HSE06's by our DFT code.", "With r²SCAN, VASP also relaxed the states that are stable or nearly so in a larger supercell, of 160 atoms whose images lie 14.4 Å apart, and corrected them likewise. That changed their energies by 0.00 eV at +1. HSE06 wasn't run in that cell, and its energies at those charges are given the same changes.", "As the Fermi level rises through the gap, the defect's charge goes from +1 to 0. (+1/0) is shallow: no deeper state of its electron was found, and a hydrogen-like model with a calculated band mass of 0.21 free-electron masses binds it by roughly 0.026 eV. No negative state was found to be stable in the gap.", "Counting from the valence-band top, the study from r²SCAN's energies, in the same gap, has (+1/0) shallow, about 0.026 eV from the conduction-band bottom by a hydrogen-like model.", "At a charge of +1, it has 4 In at 2.24 to 2.40 Å, where O had 4 In at 2.14 to 2.22 Å.", "In HSE06 some of the charge is in a band at a charge of 0, so that state is left out.", "The defect's own relaxation in HSE06 gained 0.00 eV at +1.", "These further numbers aren't settled. A state at a charge of 0 isn't counted, since some of the charge is in a band. If it is counted, then by HSE06's own states, at +1 and 0, (+1/0) lies 0.57 eV inside the conduction band. The energy of so spread an electron depends on the cell. At its one k-point, the perfect crystal's lowest empty level lies 0.94 eV above the conduction-band bottom, and the electron gains up to 0.12 eV by exchange with itself.", "A shallow level's depth isn't the hybrid's own, since the model takes its mass and permittivity from the study in r²SCAN. HSE06 often makes so wide a gap too narrow, by a few tenths of an eV or, in the widest, by over 2 eV, so levels may lie further from one edge or both than is given, and one just inside the true gap may be missed."]}, "run_times": {"this_property": ["Our DFT code, r²SCAN single point (40 atoms, 3×3×3 k-mesh): 7 s on 4 vCPUs (AMD EPYC).", "Our DFT code, HSE06 single point with band energies (40 atoms, 3×3×3 k-mesh, bands at 4 k-points): 1.7 min on 32 vCPUs (AMD EPYC).", "Our DFT code, r²SCAN single point with band energies (40 atoms, 32 k-points, bands at 4 k-points): 18 s on 4 vCPUs (AMD EPYC).", "Our DFT code, r²SCAN DFPT Γ-point phonons, permittivity and Born charges with their ground state (40 atoms, 3×3×3 k-mesh, 3×3×3 k-mesh for the density and further k-points of its own for the field's response): 2.6 min on 16 vCPUs (AMD EPYC).", "pydefect, finite-size charge corrections, 13 runs: 1 to 2 s each on 4 vCPUs, summing to 25 s.", "Its runs, timed or not, include those on the perfect crystal, and the semilocal search for the defect's structures."]}}